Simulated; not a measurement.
{"formula": "BaFe2(PO4)2", "space_group": "P1", "property": "quasiparticle band gap", "method": {"name": "G₀W₀ from HSE06, without phonons or spin–orbit coupling, but for the values that name the coupling", "program": "VASP 6.6.1", "known_error": "In our tests on 15 magnetic insulators of 3d metals, G₀W₀ from HSE06 was within 0.45 eV of the measured gap, mostly an optical one, in five of divalent manganese, and 0.8 to 1.8 eV too wide in the others, but in one more, which r²SCAN leaves nearly without a gap, it was 1.1 eV too narrow."}, "notes": ["The d orbitals of Fe are filled as in the ground state, but neither HSE06 nor G₀W₀ has a U.", "Whether the gap is direct is judged in the zone of the magnetic cell, which is twice as large as the crystal's primitive cell and folds its bands.", "Excitations within a partly filled d shell can absorb light far below this gap.", "VASP gives the quasiparticle levels, in the ground state's magnetic order, and our own scripts extrapolate them in k-points and basis and interpolate them between k-points.", "The remaining notes are on the crystal's structure and ground state.", "r²SCAN+U can choose the wrong magnetic order, or give one to a crystal that really has none.", "With a U, an order of the d orbitals can distort a crystal far more than it really does."], "caution": "Some of these results are doubtful; see the notes after them.", "structure": {"cell": {"a": 4.882, "b": 4.887, "c": 8.27, "alpha": 73.25, "beta": 73.7, "gamma": 60.16}, "sites": [["Ba", "1a", 0, 0, 0], ["Fe", "1a", 0.1728, 0.1665, 0.4898], ["Fe", "1a", 0.8265, 0.8405, 0.5106], ["P", "1a", 0.4232, 0.4301, 0.7279], ["P", "1a", 0.5822, 0.5792, 0.2728], ["O", "1a", 0.1552, 0.4438, 0.6528], ["O", "1a", 0.2579, 0.853, 0.3394], ["O", "1a", 0.3497, 0.3614, 0.9215], ["O", "1a", 0.4347, 0.7567, 0.6679], ["O", "1a", 0.5769, 0.2495, 0.3419], ["O", "1a", 0.6369, 0.6411, 0.0791], ["O", "1a", 0.7536, 0.1609, 0.665], ["O", "1a", 0.8579, 0.5733, 0.3352]], "relaxed_in": "r²SCAN+U (U = 2.5 eV on Fe)", "starting_structure": "a calculated one from the Materials Project"}, "values": {"band_gap_eV": 4.79, "gap_type": "direct, or nearly so", "least_direct_gap_eV": 4.79, "numerical_error_eV": 0.18, "band_gap_with_spin_orbit_eV": 4.79, "band_gap_in_HSE06_eV": 3.68, "quasiparticle_weight_at_valence_top": 0.75, "quasiparticle_weight_at_conduction_bottom": 0.77}, "measured": ["Measured on BaFe2(PO4)2 (R-3): optical gap 1.5 eV (optical spectroscopy)."], "ground_state": {"method": "r²SCAN+U", "program": "our DFT code", "energy_above_hull_meV_per_atom": 0, "band_gap_eV": 3.09, "magnetic_order": "antiferromagnetic"}, "notes_on_the_results": {"notes": ["Other k-points, in another valley or along a flat band, lie so near an edge in energy that whether the gap is direct is too close to tell.", "By their charge within the atoms' spheres, the states at the top are 84% Fe d, and those at the bottom 76% Fe d. In these runs HSE06's own gap is 3.68 eV. The electrons' permittivity ε∞, in the RPA on HSE06's orbitals, is 2.8 on the finest mesh. The quasiparticles' weights Z are 0.75 at the top and 0.77 at the bottom.", "Convergence: meshes of 8 and 12 k-points, with the screening and the empty bands cut off at 100 eV, put the two edge states 5.03 eV apart. Extrapolating the mesh changes that by −0.04 eV, and extrapolating the basis by −0.20 eV. These steps are numerical, and only their sum is G₀W₀'s gap. The basis's effect was found by G₀W₀ from r²SCAN+U on a coarse mesh, in the chemical cell with parallel spins, with cutoffs of up to 350 eV, and carried to these states by a fit on their orbitals. The gap's numerical error is about ±0.18 eV, mostly from the basis.", "With spin–orbit coupling and the spins along c, the gap is 4.79 eV. The shifts are those of like states in self-consistent r²SCAN+U, at the edges' k-points and others near them in energy. That run has a U of 4 eV, starts from the collinear filling of the d orbitals, and tries no other.", "The remaining notes are on the crystal's structure and ground state.", "The crystal's relaxation began in space group R-3 with 13 atoms in the primitive cell, and didn't keep that symmetry."]}, "run_times": {"this_property": ["Our DFT code, r²SCAN+U single point with band energies (26 atoms, 128 k-points, bands at 5 k-points, spin-polarised): 41 s on 16 vCPUs (AMD EPYC)."]}}